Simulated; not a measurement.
{"material": "WC on 4H-SiC(000-1)", "family": "contacts to silicon carbide", "design": {"semiconductor": "4H-SiC", "face": "(000-1)", "contact": "WC"}, "name": "WC on 4H-SiC(000-1)", "semiconductor": "4H-SiC", "semiconductor_face": "(000-1)", "contact": "WC", "contact_structure": "WC type", "contact_space_group": "P-6m2", "spin": "none, so any magnetic order is left out", "terminating_element": null, "segregated_element": null, "method": "Periodic cells of alternating semiconductor and contact, each with two interfaces and its own orientation of the contact, which takes the strain. The learned potential PET-MAD chose each cell's endings and arrangement. Our DFT code then relaxed all but the semiconductor's middle in r²SCAN (PAW, 480 eV). A barrier joins r²SCAN's Fermi level to the bulk's HSE06 band edges through the electrostatic potential in that middle, with spin–orbit coupling in the valence edge. It is the named face's, and the interface energy is the mean of that face's and the opposite one's. The interface energy is against the bulk semiconductor and the strained contact, whose strain energy is the learned potential's, at the chemical potentials given, which are in the middle of any range that is left free, and against the pure element for any added atoms. That with no reservoir has each cell at the potentials that favour it least, of those that the two crystals allow. A relaxation has settled once its forces are under 0.12 eV/Å and the next step promises under 0.03 eV, or once they are under 0.35 eV/Å and two steps have gained under 0.03 eV.", "check_against_measurements": {"summary": "This method failed its comparison with measurements on such contacts. Against 8 published barriers of cleanly laid or reacted contacts on bare 6H-SiC, it was 0.39 eV off (root mean square), and 0.18 eV too high on average. Seven more, on oxygen-covered 3C-SiC, were 0.71 eV too low. Over all 15, the difference between two contacts was 0.51 eV off, which is worse than the 0.41 eV of predicting none, and had the right sign in only 12 of 23 pairs that differ by 0.2 eV or more. Most compounds, and interface energies, are unchecked. The calculated gaps are 0.11 to 0.14 eV under the measured ones in Hara's thesis (Kyoto University). So these values are this method's, and aren't known to be a real contact's.", "properties": {}}, "notes": ["on this polar face the barrier is rough, as the potential's slope in the semiconductor's middle is followed in a straight line to the face", "every interface is clean and at 0 K; the search lets the outer 3 to 4 Å of each crystal mix, which for a reactive metal can take up most or all of the contact, as that may be only 11 Å thick", "the search is short and can miss the lowest arrangement, and the barriers have no image lowering or band bending", "the k-mesh is shifted to leave out the zone's centre, so states at a band's very edge aren't sampled; a negative barrier means that the Fermi level lies in the band, and its size is rough", "VASP supplied the band edges' small steps from the k-mesh to the true extrema, and the spin–orbit shift", "the search could add or remove outer atoms, so the element that meets the contact needn't be the one that usually ends this face"], "electron_barrier_eV": 0.9, "hole_barrier_eV": 2.24, "hse06_band_gap_eV": 3.14, "interface_energy_J_per_m2": 3.0, "interface_energy_with_no_reservoir_J_per_m2": 3.28, "values_are": "means over the cells", "cells_without_a_result": 0, "barrier_standard_error_eV": 0.25, "barrier_standard_error_is": "from these cells' scatter", "chemical_potentials_against_the_elements_eV": {"Si": -0.48, "C": -0.23, "W": -0.23}, "cells": [{"contact_face": "(0001)", "contact_strains_percent": [5.6, 5.6], "area_angstrom2": 24.6, "formula": "C39Si27W15", "electron_barrier_eV": 0.65, "hole_barrier_eV": 2.49, "interface_energy_J_per_m2": 2.31, "rough_electron_barrier_at_the_opposite_face_eV": 2.32, "k_mesh": [6, 6, 1], "largest_force_eV_per_angstrom": 0.069, "relaxation_settled": true, "thickest_mixed_layer_angstrom": 0.0, "contact_atoms": 30, "contact_atoms_over_3.6_angstrom_from_the_semiconductors": 18, "structure_from_the_learned_potential": {"lattice_angstrom": [[4.614, 2.664, 0.0], [-4.614, 2.664, 0.0], [-0.003, -0.012, 36.15]], "species": ["C", "C", "C", "W", "W", "W", "C", "C", "C", "Si", "Si", "Si", "C", "C", "C", "Si", "Si", "Si", "C", "C", "C", "Si", "Si", "Si", "C", "C", "C", "Si", "Si", "Si", "C", "C", "C", "Si", "Si", "Si", "C", "C", "C", "Si", "Si", "Si", "C", "C", "C", "Si", "Si", "Si", "C", "C", "C", "Si", "Si", "Si", "C", "C", "C", "Si", "Si", "Si", "W", "W", "W", "C", "C", "C", "W", "W", "W", "C", "C", "C", "W", "W", "W", "C", "C", "C", "W", "W", "W"], "cartesian_positions_angstrom": [[-1.536, 2.672, -14.89], [0.002, 5.335, -14.89], [1.54, 2.672, -14.89], [-1.535, 4.445, -13.424], [-3.073, 1.781, -13.424], [0.002, 1.781, -13.424], [1.539, 2.667, -12.233], [-4.613, 2.667, -12.233], [-1.537, 2.667, -12.233], [1.539, 2.669, -10.41], [-4.613, 2.669, -10.41], [-1.537, 2.669, -10.41], [0.001, 3.556, -9.761], [-3.075, 3.556, -9.761], [-1.537, 0.892, -9.76], [-3.075, 3.554, -7.882], [0.001, 3.554, -7.882], [-1.536, 0.891, -7.882], [-1.537, 4.442, -7.244], [-3.075, 1.778, -7.244], [0.001, 1.778, -7.244], [0.001, 1.778, -5.358], [1.539, 4.442, -5.358], [-1.537, 4.442, -5.358], [1.539, 0.89, -4.717], [-1.537, 0.89, -4.717], [0.001, 3.553, -4.717], [1.538, 0.888, -2.832], [-1.538, 0.888, -2.832], [0.0, 3.552, -2.832], [-1.538, 2.664, -2.209], [0.0, 0.0, -2.209], [1.538, 2.664, -2.209], [-1.538, 2.664, -0.315], [0.0, 0.0, -0.315], [1.538, 2.664, -0.315], [1.538, 0.888, 0.315], [-1.538, 0.888, 0.315], [0.0, 3.552, 0.315], [1.538, 0.888, 2.203], [-1.538, 0.888, 2.203], [0.0, 3.552, 2.203], [0.0, 1.776, 2.826], [1.538, 4.44, 2.826], [-1.538, 4.44, 2.826], [0.0, 1.776, 4.715], [1.538, 4.439, 4.715], [-1.538, 4.439, 4.715], [1.538, 0.887, 5.357], [-1.538, 0.887, 5.357], [0.0, 3.551, 5.357], [-0.001, 3.549, 7.236], [-3.076, 3.549, 7.236], [3.075, 3.549, 7.236], [-4.614, 2.661, 7.861], [-1.538, 2.661, 7.861], [1.538, 2.661, 7.861], [0.001, -0.001, 9.739], [-1.537, 2.663, 9.739], [1.538, 2.663, 9.739], [3.076, 1.777, 11.512], [-3.076, 1.777, 11.512], [-0.0, 1.777, 11.512], [1.535, 2.665, 12.923], [-1.54, 2.665, 12.923], [-0.002, 0.001, 12.923], [-3.077, 1.775, 14.317], [3.075, 1.775, 14.317], [-0.001, 1.775, 14.317], [-1.54, 2.663, 15.712], [-0.002, -0.001, 15.712], [1.536, 2.663, 15.712], [3.075, 1.774, 17.11], [-0.001, 1.774, 17.11], [-3.077, 1.774, 17.11], [-1.54, 2.662, 18.502], [-0.002, -0.002, 18.502], [1.536, 2.662, 18.502], [3.076, 1.772, 19.914], [-0.0, 1.772, 19.914], [-3.076, 1.772, 19.914]]}, "structure_relaxed_in_r2scan": {"lattice_angstrom": [[4.614, 2.664, 0.0], [-4.614, 2.664, 0.0], [-0.002, -0.033, 36.085]], "species": ["C", "C", "C", "W", "W", "W", "C", "C", "C", "Si", "Si", "Si", "C", "C", "C", "Si", "Si", "Si", "C", "C", "C", "Si", "Si", "Si", "C", "C", "C", "Si", "Si", "Si", "C", "C", "C", "Si", "Si", "Si", "C", "C", "C", "Si", "Si", "Si", "C", "C", "C", "Si", "Si", "Si", "C", "C", "C", "Si", "Si", "Si", "C", "C", "C", "Si", "Si", "Si", "W", "W", "W", "C", "C", "C", "W", "W", "W", "C", "C", "C", "W", "W", "W", "C", "C", "C", "W", "W", "W"], "cartesian_positions_angstrom": [[-1.536, 2.71, -14.866], [0.002, 5.374, -14.866], [1.54, 2.71, -14.866], [-1.536, 4.47, -13.376], [-3.074, 1.806, -13.376], [0.002, 1.806, -13.376], [1.538, 2.671, -12.248], [-4.613, 2.671, -12.248], [-1.537, 2.671, -12.248], [1.538, 2.656, -10.391], [-4.614, 2.657, -10.391], [-1.538, 2.657, -10.391], [0.0, 3.545, -9.756], [-3.076, 3.545, -9.756], [-1.538, 0.882, -9.756], [-3.075, 3.548, -7.876], [0.001, 3.548, -7.876], [-1.537, 0.884, -7.876], [-1.537, 4.436, -7.24], [-3.075, 1.772, -7.24], [0.001, 1.772, -7.24], [-0.001, 1.774, -5.354], [1.537, 4.437, -5.354], [-1.539, 4.437, -5.354], [1.537, 0.886, -4.713], [-1.539, 0.886, -4.713], [-0.001, 3.55, -4.713], [1.538, 0.888, -2.832], [-1.538, 0.888, -2.832], [0.0, 3.552, -2.832], [-1.538, 2.664, -2.209], [0.0, 0.0, -2.209], [1.538, 2.664, -2.209], [-1.538, 2.664, -0.315], [0.0, 0.0, -0.315], [1.538, 2.664, -0.315], [1.538, 0.888, 0.315], [-1.538, 0.888, 0.315], [0.0, 3.552, 0.315], [1.538, 0.888, 2.203], [-1.538, 0.888, 2.203], [0.0, 3.552, 2.203], [0.0, 1.776, 2.826], [1.538, 4.44, 2.826], [-1.538, 4.44, 2.826], [-0.0, 1.775, 4.716], [1.537, 4.439, 4.716], [-1.538, 4.439, 4.716], [1.538, 0.887, 5.356], [-1.538, 0.887, 5.356], [-0.0, 3.55, 5.356], [-0.0, 3.55, 7.239], [-3.076, 3.55, 7.239], [3.075, 3.55, 7.239], [-4.614, 2.662, 7.864], [-1.538, 2.662, 7.864], [1.538, 2.662, 7.864], [-0.0, -0.003, 9.74], [-1.538, 2.66, 9.74], [1.538, 2.66, 9.74], [3.076, 1.775, 11.525], [-3.076, 1.775, 11.525], [-0.0, 1.775, 11.525], [1.538, 2.674, 12.886], [-1.538, 2.674, 12.886], [-0.0, 0.01, 12.886], [-3.076, 1.783, 14.309], [3.076, 1.783, 14.309], [-0.0, 1.783, 14.309], [-1.538, 2.672, 15.69], [-0.0, 0.008, 15.69], [1.538, 2.672, 15.69], [3.076, 1.783, 17.104], [-0.0, 1.783, 17.104], [-3.076, 1.783, 17.104], [-1.538, 2.671, 18.478], [-0.0, 0.007, 18.478], [1.538, 2.671, 18.478], [3.076, 1.786, 19.899], [0.0, 1.786, 19.899], [-3.076, 1.786, 19.899]]}}, {"contact_face": "(10-11)", "contact_strains_percent": [1.0, -2.1], "area_angstrom2": 65.5, "formula": "C110Si80W42", "electron_barrier_eV": 1.15, "hole_barrier_eV": 1.99, "interface_energy_J_per_m2": 3.69, "rough_electron_barrier_at_the_opposite_face_eV": 0.91, "k_mesh": [4, 4, 1], "largest_force_eV_per_angstrom": 0.094, "relaxation_settled": true, "thickest_mixed_layer_angstrom": 0.0, "contact_atoms": 80, "contact_atoms_over_3.6_angstrom_from_the_semiconductors": 54, "structure_from_the_learned_potential": {"lattice_angstrom": [[6.152, 5.327, 0.0], [-6.152, 5.327, 0.0], [-4.611, -0.441, 37.707]], "species": ["C", "C", "C", "C", "C", "C", "W", "W", "W", "W", "W", "W", "C", "C", "C", "C", "C", "C", "W", "W", "W", "W", "W", "W", "Si", "Si", "Si", "Si", "Si", "Si", "Si", "Si", "C", "C", "C", "C", "C", "C", "C", "C", "Si", "Si", "Si", "Si", "Si", "Si", "Si", "Si", "C", "C", "C", "C", "C", "C", "C", "C", "Si", "Si", "Si", "Si", "Si", "Si", "Si", "Si", "C", "C", "C", "C", "C", "C", "C", "C", "Si", "Si", "Si", "Si", "Si", "Si", "Si", "Si", "C", "C", "C", "C", "C", "C", "C", "C", "Si", "Si", "Si", "Si", "Si", "Si", "Si", "Si", "C", "C", "C", "C", "C", "C", "C", "C", "Si", "Si", "Si", "Si", "Si", "Si", "Si", "Si", "C", "C", "C", "C", "C", "C", "C", "C", "Si", "Si", "Si", "Si", "Si", "Si", "Si", "Si", "C", "C", "C", "C", "C", "C", "C", "C", "Si", "Si", "Si", "Si", "Si", "Si", "Si", "Si", "C", "C", "C", "C", "C", "C", "C", "C", "Si", "Si", "Si", "Si", "Si", "Si", "Si", "Si", "C", "C", "C", "C", "C", "C", "C", "C", "Si", "Si", "Si", "Si", "Si", "Si", "Si", "Si", "C", "C", "W", "W", "W", "W", "W", "W", "C", "C", "C", "C", "C", "C", "W", "W", "W", "W", "W", "W", "C", "C", "C", "C", "C", "C", "W", "W", "W", "W", "W", "W", "C", "C", "C", "C", "C", "C", "W", "W", "W", "W", "W", "W", "C", "C", "C", "C", "C", "C", "W", "W", "W", "W", "W", "W"], "cartesian_positions_angstrom": [[1.324, 3.607, -14.65], [0.312, 0.936, -14.641], [2.338, 6.287, -14.589], [-2.784, 3.623, -14.571], [-0.704, 8.934, -14.575], [-1.738, 6.284, -14.561], [-3.773, 7.043, -14.298], [3.392, 4.388, -14.288], [-1.763, 1.724, -14.254], [-4.813, 4.369, -14.246], [-0.75, 4.382, -14.213], [0.289, 7.04, -14.194], [-2.811, 8.224, -12.759], [4.376, 5.539, -12.749], [-3.853, 5.564, -12.713], [-0.791, 2.85, -12.626], [0.211, 5.501, -12.514], [1.287, 8.198, -12.505], [1.33, 3.644, -12.528], [0.321, 1.023, -12.517], [2.328, 6.256, -12.413], [-0.74, 9.012, -12.411], [-2.807, 3.636, -12.364], [-1.81, 6.324, -12.35], [1.497, 8.033, -10.493], [0.03, 5.304, -10.496], [-1.486, 2.613, -10.449], [-3.099, 5.35, -10.361], [3.136, 5.246, -10.352], [-1.584, 7.982, -10.293], [1.538, 2.609, -10.304], [6.124, 5.322, -10.289], [1.542, 6.242, -9.902], [-3.089, 3.546, -9.861], [-1.515, 6.182, -9.806], [-0.008, 8.856, -9.777], [-0.01, 3.559, -9.772], [-4.611, 6.18, -9.701], [4.602, 6.208, -9.694], [3.065, 3.513, -9.666], [1.546, 6.229, -7.928], [-3.077, 3.549, -7.919], [-1.532, 6.205, -7.884], [-0.003, 3.566, -7.875], [-0.003, 8.874, -7.863], [4.614, 6.226, -7.833], [-4.613, 6.211, -7.823], [3.074, 3.551, -7.811], [0.004, 7.095, -7.283], [-1.551, 4.437, -7.275], [3.064, 7.116, -7.273], [-4.61, 4.426, -7.263], [1.531, 4.465, -7.264], [-3.063, 7.093, -7.239], [0.004, 1.792, -7.239], [4.622, 4.442, -7.235], [0.001, 1.785, -5.343], [1.534, 4.452, -5.354], [-4.611, 4.433, -5.351], [-3.071, 7.099, -5.34], [4.618, 4.442, -5.34], [3.069, 7.11, -5.358], [-1.544, 4.439, -5.359], [0.002, 7.1, -5.36], [-4.614, 6.212, -4.727], [3.072, 3.554, -4.729], [-3.076, 3.552, -4.727], [-1.533, 6.212, -4.728], [0.001, 8.874, -4.728], [4.611, 6.222, -4.728], [-0.002, 3.56, -4.728], [1.537, 6.221, -4.728], [-4.614, 6.215, -2.832], [3.076, 3.552, -2.832], [-3.076, 3.552, -2.832], [-1.538, 6.215, -2.832], [0.0, 8.879, -2.832], [4.614, 6.215, -2.832], [0.0, 3.552, -2.832], [1.538, 6.215, -2.832], [-3.076, 5.327, -2.209], [-1.538, 7.991, -2.209], [-1.538, 2.664, -2.209], [0.0, 5.327, -2.209], [1.538, 7.991, -2.209], [0.0, 0.0, -2.209], [1.538, 2.664, -2.209], [3.076, 5.327, -2.209], [-3.076, 5.327, -0.315], [-1.538, 7.991, -0.315], [-1.538, 2.664, -0.315], [0.0, 5.327, -0.315], [1.538, 7.991, -0.315], [0.0, 0.0, -0.315], [1.538, 2.664, -0.315], [3.076, 5.327, -0.315], [-4.614, 6.215, 0.315], [3.076, 3.552, 0.315], [-3.076, 3.552, 0.315], [-1.538, 6.215, 0.315], [0.0, 8.879, 0.315], [4.614, 6.215, 0.315], [0.0, 3.552, 0.315], [1.538, 6.215, 0.315], [-4.614, 6.215, 2.203], [3.076, 3.552, 2.203], [-3.076, 3.552, 2.203], [-1.538, 6.215, 2.203], [0.0, 8.879, 2.203], [4.614, 6.215, 2.203], [0.0, 3.552, 2.203], [1.538, 6.215, 2.203], [0.0, 1.776, 2.826], [1.538, 4.44, 2.826], [-4.614, 4.44, 2.826], [-3.076, 7.103, 2.826], [4.614, 4.44, 2.826], [3.076, 7.103, 2.826], [-1.538, 4.44, 2.826], [0.0, 7.103, 2.826], [0.006, 1.779, 4.716], [1.542, 4.443, 4.722], [-4.616, 4.434, 4.72], [-3.072, 7.1, 4.718], [4.62, 4.439, 4.717], [3.072, 7.106, 4.722], [-1.543, 4.44, 4.724], [-0.006, 7.1, 4.723], [-4.607, 6.209, 5.346], [3.087, 3.548, 5.346], [-3.082, 3.552, 5.368], [-1.543, 6.212, 5.372], [0.0, 8.87, 5.361], [4.618, 6.22, 5.34], [-0.001, 3.558, 5.348], [1.531, 6.22, 5.36], [4.618, 6.222, 7.214], [3.094, 3.541, 7.224], [-4.606, 6.201, 7.225], [-0.004, 3.564, 7.228], [1.523, 6.227, 7.246], [0.005, 8.862, 7.251], [-3.086, 3.55, 7.261], [-1.544, 6.208, 7.268], [3.072, 5.331, 7.804], [1.54, 2.659, 7.804], [0.002, 10.644, 7.834], [-1.538, 2.673, 7.859], [-0.009, 5.333, 7.901], [-1.521, 7.974, 7.916], [-3.08, 5.316, 7.923], [1.536, 7.992, 7.93], [3.069, 5.335, 9.654], [1.549, 2.664, 9.656], [-6.141, 5.32, 9.704], [-1.534, 2.682, 9.743], [-0.014, 5.324, 9.81], [-1.505, 7.981, 9.843], [-3.104, 5.304, 9.842], [1.523, 7.988, 9.86], [4.606, 6.214, 10.245], [3.092, 3.567, 10.256], [0.028, 3.539, 10.336], [-4.645, 6.26, 10.359], [1.553, 6.178, 10.397], [0.001, 8.933, 10.497], [-3.065, 3.507, 10.501], [-1.575, 6.18, 10.532], [4.768, 6.189, 12.057], [2.88, 3.735, 12.06], [0.492, 3.5, 12.149], [1.17, 1.114, 12.219], [1.752, 5.911, 12.268], [-3.101, 3.112, 12.407], [-1.92, 5.985, 12.437], [-0.024, 9.419, 12.479], [-2.019, 4.285, 13.606], [-0.982, 6.961, 13.731], [-1.031, 2.378, 13.921], [-4.04, 5.0, 13.938], [1.066, 7.667, 13.948], [-3.098, 7.628, 13.995], [3.869, 5.031, 13.985], [-0.029, 5.064, 13.997], [5.082, 6.173, 15.473], [4.07, 3.516, 15.502], [-0.016, 3.505, 15.531], [2.015, 8.81, 15.531], [0.993, 6.167, 15.57], [-3.121, 6.136, 15.573], [-0.042, 9.612, 15.782], [-2.086, 4.252, 15.838], [0.991, 1.593, 15.827], [-1.074, 6.946, 15.853], [3.038, 6.921, 15.859], [2.0, 4.254, 15.873], [3.0, 5.418, 17.44], [-2.121, 2.757, 17.427], [-0.081, 8.102, 17.416], [-1.104, 5.419, 17.432], [-5.218, 5.412, 17.413], [1.974, 2.743, 17.44], [5.046, 6.178, 17.719], [-0.079, 3.512, 17.738], [1.965, 8.844, 17.728], [0.942, 6.184, 17.746], [-3.162, 6.174, 17.744], [4.02, 3.52, 17.737], [5.006, 4.673, 19.325], [-0.121, 2.003, 19.322], [1.926, 7.342, 19.322], [0.903, 4.672, 19.327], [-3.203, 4.674, 19.325], [-2.174, 7.338, 19.33], [-5.255, 5.431, 19.639], [1.926, 2.765, 19.645], [-2.172, 2.77, 19.633], [2.954, 5.432, 19.639], [-1.151, 5.434, 19.639], [-0.128, 8.1, 19.639], [0.851, 9.257, 21.239], [-4.271, 6.588, 21.247], [3.949, 6.586, 21.211], [2.916, 3.92, 21.233], [-1.183, 3.926, 21.215], [-0.17, 6.592, 21.228], [-3.252, 4.691, 21.537], [-2.225, 7.348, 21.55], [-0.157, 2.018, 21.537], [4.961, 4.683, 21.542], [0.862, 4.681, 21.529], [1.878, 7.352, 21.523]]}, "structure_relaxed_in_r2scan": {"lattice_angstrom": [[6.152, 5.327, 0.0], [-6.152, 5.327, 0.0], [-4.589, -0.33, 37.739]], "species": ["C", "C", "C", "C", "C", "C", "W", "W", "W", "W", "W", "W", "C", "C", "C", "C", "C", "C", "W", "W", "W", "W", "W", "W", "Si", "Si", "Si", "Si", "Si", "Si", "Si", "Si", "C", "C", "C", "C", "C", "C", "C", "C", "Si", "Si", "Si", "Si", "Si", "Si", "Si", "Si", "C", "C", "C", "C", "C", "C", "C", "C", "Si", "Si", "Si", "Si", "Si", "Si", "Si", "Si", "C", "C", "C", "C", "C", "C", "C", "C", "Si", "Si", "Si", "Si", "Si", "Si", "Si", "Si", "C", "C", "C", "C", "C", "C", "C", "C", "Si", "Si", "Si", "Si", "Si", "Si", "Si", "Si", "C", "C", "C", "C", "C", "C", "C", "C", "Si", "Si", "Si", "Si", "Si", "Si", "Si", "Si", "C", "C", "C", "C", "C", "C", "C", "C", "Si", "Si", "Si", "Si", "Si", "Si", "Si", "Si", "C", "C", "C", "C", "C", "C", "C", "C", "Si", "Si", "Si", "Si", "Si", "Si", "Si", "Si", "C", "C", "C", "C", "C", "C", "C", "C", "Si", "Si", "Si", "Si", "Si", "Si", "Si", "Si", "C", "C", "C", "C", "C", "C", "C", "C", "Si", "Si", "Si", "Si", "Si", "Si", "Si", "Si", "C", "C", "W", "W", "W", "W", "W", "W", "C", "C", "C", "C", "C", "C", "W", "W", "W", "W", "W", "W", "C", "C", "C", "C", "C", "C", "W", "W", "W", "W", "W", "W", "C", "C", "C", "C", "C", "C", "W", "W", "W", "W", "W", "W", "C", "C", "C", "C", "C", "C", "W", "W", "W", "W", "W", "W"], "cartesian_positions_angstrom": [[1.257, 3.536, -14.647], [0.258, 0.858, -14.672], [2.287, 6.207, -14.616], [-2.833, 3.552, -14.598], [-0.763, 8.852, -14.642], [-1.79, 6.199, -14.609], [-3.837, 6.965, -14.349], [3.333, 4.309, -14.349], [-1.816, 1.649, -14.311], [-4.871, 4.294, -14.313], [-0.794, 4.308, -14.28], [0.243, 6.965, -14.27], [-2.885, 8.164, -12.818], [4.319, 5.472, -12.809], [-3.929, 5.505, -12.739], [-0.849, 2.771, -12.625], [0.168, 5.444, -12.543], [1.223, 8.137, -12.523], [1.249, 3.568, -12.568], [0.234, 0.941, -12.596], [2.267, 6.201, -12.504], [-0.837, 8.962, -12.539], [-2.876, 3.592, -12.466], [-1.88, 6.282, -12.497], [1.485, 8.014, -10.499], [-0.003, 5.326, -10.534], [-1.507, 2.601, -10.528], [-3.066, 5.314, -10.374], [3.113, 5.246, -10.401], [-1.524, 7.992, -10.306], [1.583, 2.573, -10.335], [6.154, 5.279, -10.303], [1.521, 6.231, -9.872], [-3.09, 3.525, -9.844], [-1.52, 6.193, -9.771], [0.03, 8.849, -9.683], [0.0, 3.553, -9.84], [-4.582, 6.158, -9.689], [4.614, 6.196, -9.738], [3.092, 3.509, -9.681], [1.542, 6.231, -7.927], [-3.082, 3.549, -7.913], [-1.536, 6.212, -7.865], [0.008, 3.568, -7.918], [0.012, 8.875, -7.821], [4.621, 6.227, -7.87], [-4.599, 6.206, -7.826], [3.09, 3.552, -7.83], [0.006, 7.091, -7.248], [-1.541, 4.432, -7.278], [3.072, 7.111, -7.272], [-4.599, 4.431, -7.225], [1.539, 4.459, -7.273], [-3.063, 7.1, -7.222], [0.01, 1.795, -7.257], [4.626, 4.451, -7.227], [0.003, 1.787, -5.357], [1.535, 4.45, -5.365], [-4.605, 4.436, -5.34], [-3.069, 7.103, -5.338], [4.618, 4.448, -5.342], [3.072, 7.107, -5.364], [-1.54, 4.435, -5.365], [0.004, 7.096, -5.35], [-4.614, 6.217, -4.72], [3.074, 3.557, -4.723], [-3.071, 3.55, -4.721], [-1.534, 6.21, -4.721], [0.002, 8.876, -4.72], [4.614, 6.225, -4.726], [0.001, 3.559, -4.728], [1.542, 6.217, -4.723], [-4.614, 6.215, -2.832], [3.076, 3.552, -2.832], [-3.076, 3.552, -2.832], [-1.538, 6.215, -2.832], [0.0, 8.879, -2.832], [4.614, 6.215, -2.832], [0.0, 3.552, -2.832], [1.538, 6.215, -2.832], [-3.076, 5.327, -2.209], [-1.538, 7.991, -2.209], [-1.538, 2.664, -2.209], [0.0, 5.327, -2.209], [1.538, 7.991, -2.209], [0.0, 0.0, -2.209], [1.538, 2.664, -2.209], [3.076, 5.327, -2.209], [-3.076, 5.327, -0.315], [-1.538, 7.991, -0.315], [-1.538, 2.664, -0.315], [0.0, 5.327, -0.315], [1.538, 7.991, -0.315], [0.0, 0.0, -0.315], [1.538, 2.664, -0.315], [3.076, 5.327, -0.315], [-4.614, 6.215, 0.315], [3.076, 3.552, 0.315], [-3.076, 3.552, 0.315], [-1.538, 6.215, 0.315], [0.0, 8.879, 0.315], [4.614, 6.215, 0.315], [0.0, 3.552, 0.315], [1.538, 6.215, 0.315], [-4.614, 6.215, 2.203], [3.076, 3.552, 2.203], [-3.076, 3.552, 2.203], [-1.538, 6.215, 2.203], [0.0, 8.879, 2.203], [4.614, 6.215, 2.203], [0.0, 3.552, 2.203], [1.538, 6.215, 2.203], [0.0, 1.776, 2.826], [1.538, 4.44, 2.826], [-4.614, 4.44, 2.826], [-3.076, 7.103, 2.826], [4.614, 4.44, 2.826], [3.076, 7.103, 2.826], [-1.538, 4.44, 2.826], [0.0, 7.103, 2.826], [0.005, 1.775, 4.718], [1.542, 4.439, 4.725], [-4.615, 4.431, 4.721], [-3.072, 7.099, 4.72], [4.62, 4.436, 4.719], [3.074, 7.102, 4.723], [-1.543, 4.438, 4.725], [-0.005, 7.098, 4.724], [-4.607, 6.206, 5.343], [3.088, 3.546, 5.347], [-3.082, 3.548, 5.362], [-1.542, 6.211, 5.367], [0.0, 8.868, 5.359], [4.618, 6.215, 5.339], [-0.002, 3.555, 5.346], [1.532, 6.217, 5.358], [4.619, 6.215, 7.218], [3.095, 3.54, 7.233], [-4.603, 6.197, 7.226], [-0.005, 3.556, 7.23], [1.528, 6.221, 7.252], [0.004, 8.859, 7.255], [-3.083, 3.546, 7.258], [-1.541, 6.209, 7.267], [3.079, 5.329, 7.816], [1.542, 2.655, 7.797], [0.006, 10.642, 7.831], [-1.54, 2.662, 7.85], [-0.009, 5.327, 7.889], [-1.523, 7.974, 7.919], [-3.073, 5.313, 7.906], [1.535, 7.989, 7.917], [3.08, 5.329, 9.68], [1.544, 2.657, 9.652], [-6.135, 5.313, 9.708], [-1.544, 2.661, 9.741], [-0.021, 5.31, 9.799], [-1.517, 7.983, 9.862], [-3.096, 5.298, 9.829], [1.521, 7.985, 9.851], [4.624, 6.206, 10.282], [3.069, 3.565, 10.273], [0.011, 3.523, 10.311], [-4.625, 6.248, 10.338], [1.546, 6.168, 10.375], [0.005, 8.924, 10.505], [-3.065, 3.502, 10.474], [-1.571, 6.172, 10.531], [4.893, 6.172, 12.103], [2.794, 3.704, 12.084], [0.38, 3.444, 12.14], [1.247, 1.09, 12.218], [1.678, 5.936, 12.244], [-3.088, 3.154, 12.391], [-1.884, 5.998, 12.443], [0.004, 9.394, 12.502], [-1.999, 4.316, 13.644], [-0.926, 6.979, 13.719], [-1.098, 2.416, 13.965], [-3.949, 4.997, 13.937], [1.142, 7.628, 13.969], [-3.018, 7.66, 14.032], [3.808, 5.071, 14.0], [-0.003, 5.055, 14.016], [5.087, 6.179, 15.466], [4.081, 3.542, 15.506], [-0.0, 3.511, 15.527], [2.022, 8.846, 15.53], [1.004, 6.175, 15.577], [-3.096, 6.155, 15.572], [-0.034, 9.634, 15.811], [-2.072, 4.264, 15.868], [0.998, 1.612, 15.824], [-1.04, 6.965, 15.867], [3.048, 6.945, 15.905], [2.015, 4.266, 15.907], [2.986, 5.444, 17.456], [-2.126, 2.778, 17.449], [-0.082, 8.126, 17.427], [-1.106, 5.442, 17.439], [-5.22, 5.441, 17.41], [1.964, 2.765, 17.444], [5.045, 6.199, 17.734], [-0.084, 3.534, 17.751], [1.961, 8.867, 17.736], [0.936, 6.208, 17.762], [-3.158, 6.197, 17.743], [4.023, 3.541, 17.746], [4.993, 4.699, 19.321], [-0.135, 2.031, 19.324], [1.915, 7.369, 19.328], [0.889, 4.696, 19.333], [-3.215, 4.698, 19.324], [-2.186, 7.362, 19.328], [-5.268, 5.458, 19.631], [1.912, 2.791, 19.639], [-2.192, 2.798, 19.633], [2.938, 5.46, 19.638], [-1.169, 5.46, 19.637], [-0.144, 8.129, 19.638], [0.839, 9.285, 21.231], [-4.283, 6.613, 21.236], [3.921, 6.616, 21.21], [2.9, 3.95, 21.224], [-1.21, 3.955, 21.212], [-0.188, 6.62, 21.222], [-3.279, 4.723, 21.525], [-2.248, 7.382, 21.53], [-0.184, 2.047, 21.514], [4.937, 4.713, 21.523], [0.835, 4.713, 21.508], [1.852, 7.385, 21.513]]}}], "notes_on_the_results": {"notes": ["the search could add or remove atoms at the chemical potentials given, as if from a reservoir, and the interface energy includes what that gained; had the two crystals been their only source, with pure elements left over, the same cells would give 3.28 J/m², or less if those elements reacted in turn"]}, "run_times": ["structure search with the learned potential PET-MAD, 7 runs (81 to 267 atoms): 301 to 1,206 s each on 16 vCPUs (AMD EPYC, Intel Xeon).", "r²SCAN relaxation in our DFT code, 2 runs (81 to 232 atoms): 79 to 357 s each on 16 vCPUs (AMD EPYC, Intel Xeon).", "r²SCAN single point in our DFT code (81 atoms): 90 s on 16 vCPUs (AMD EPYC).", "r²SCAN single point in our DFT code (232 atoms): 169 s on 16 vCPUs (AMD EPYC)."]}